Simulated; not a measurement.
{"formula": "Dy3NiGaS7", "space_group": "P6_3", "property": "phonon spectrum", "method": {"name": "harmonic phonons by finite displacements in r²SCAN", "program": "Our DFT code for the forces and phonopy 4.13 for the interpolation, with our own scripts for the force constants and sums", "known_error": "In our tests of r²SCAN on magnetic insulators, mostly with a U, the highest optical frequency at Γ, without any longitudinal shift, was typically 1% from the measured one and at worst 35% (17 crystals), and the entropy, which lacks the spins' part, up to 22% too low (4)."}, "notes": ["The force constants are from frozen waves at 4 distinct wavevectors, on a superlattice that is at least 12 Å across.", "The LO–TO splitting is from Born charges and ε∞ found by perturbation theory in our DFT code with PBEsol+U, on the crystal as relaxed in PBEsol+U, with a U of 6.2 eV on Ni, so the longitudinal modes and the highest frequency are less sure than the rest.", "The optical frequencies at Γ are without the shift of the longitudinal modes.", "The sums over the modes are given whether or not the crystal survives to each temperature, and leave out anharmonicity, thermal expansion and the spins' part.", "The sums also lack the part of the 4f electrons that are held in the core.", "An instability between the calculated wavevectors could be missed, as could a weak one to a uniform strain.", "The Debye temperature is that of a Debye spectrum with the same mean frequency, and can lie far from the usual one, which rests on the sound waves.", "The dispersion's lines are in the reciprocal axes of the conventional cell, and run from Γ up to the wave that doubles the primitive cell. A point with * is interpolated, which is least sure for the lowest branches, and can make a real mode imaginary. At ζ = 0 the longitudinal modes have their shift for that direction.", "Our tests of these vibrations against measurement had no crystal with a partly filled 4f shell in the core.", "The remaining notes are on the crystal's structure and ground state.", "Dy is calculated as trivalent, with its 4f electrons held in the core, so their moment and levels are left out. Its PAW file is pslibrary's, regenerated with an added f projector that was set by agreement with VASP.", "r²SCAN can choose the wrong magnetic order, or give one to a crystal that really has none."], "caution": "The crystal's structure or ground state is in some doubt; see the notes after the results.", "structure": {"cell": {"a": 9.555, "c": 6.143}, "sites": [["Dy", "6c", 0.1564, 0.3763, 0], ["Ni", "2a", 0, 0, 0.3331], ["Ga", "2b", "1/3", "2/3", 0.4264], ["S", "2b", "1/3", "2/3", 0.7913], ["S", "6c", 0.0875, 0.5666, 0.2691], ["S", "6c", 0.1014, 0.2322, 0.5937]], "relaxed_in": "r²SCAN", "starting_structure": "a calculated one from the Materials Project"}, "values": {"has_imaginary_modes": false, "highest_frequency_cm-1": 402, "optical_frequencies_at_gamma_cm-1": [46, 69, 69, 70, 78, 78, 86, 86, 88, 94, 94, 94, 94, 98, 113, 113, 118, 118, 125, 128, 128, 142, 142, 145, 155, 156, 175, 183, 186, 197, 197, 202, 204, 204, 207, 207, 210, 210, 234, 234, 234, 234, 237, 238, 248, 248, 248, 249, 249, 257, 261, 261, 266, 267, 267, 291, 293, 293, 297, 297, 301, 358, 358, 358, 361, 367, 367, 392, 392], "highest_longitudinal_frequency_at_gamma_cm-1": 402, "frequencies_at_zone_boundary_cm-1": {"M": [40, 43, 49, 51, 68, 70, 71, 74, 77, 77, 84, 87, 89, 91, 93, 97, 102, 103, 116, 118, 120, 122, 126, 138, 142, 142, 144, 154, 164, 164, 185, 186, 193, 198, 199, 204, 206, 207, 210, 211, 226, 226, 233, 234, 236, 241, 241, 242, 249, 250, 251, 253, 255, 260, 262, 266, 269, 289, 293, 295, 299, 300, 302, 303, 358, 359, 360, 366, 367, 371, 392, 392], "L": [53, 53, 63, 63, 67, 67, 70, 70, 78, 78, 83, 83, 90, 90, 100, 100, 108, 108, 119, 119, 123, 123, 130, 130, 133, 133, 138, 138, 169, 169, 186, 186, 199, 199, 204, 204, 211, 211, 217, 217, 221, 221, 227, 227, 232, 232, 238, 238, 244, 244, 251, 251, 260, 260, 263, 263, 273, 273, 291, 291, 297, 297, 308, 308, 362, 362, 363, 363, 366, 366, 393, 393], "A": [55, 55, 58, 58, 61, 61, 67, 67, 68, 68, 92, 92, 98, 98, 98, 98, 110, 110, 119, 119, 120, 120, 132, 132, 134, 134, 134, 134, 173, 173, 182, 182, 199, 199, 199, 199, 213, 213, 218, 218, 222, 222, 230, 230, 231, 231, 246, 246, 246, 246, 250, 250, 259, 259, 264, 264, 274, 274, 289, 289, 297, 297, 306, 306, 361, 361, 364, 364, 364, 364, 395, 395]}, "dispersion_cm-1": {"(ζ, 0, 0)": {"ζ = 0": [0, 0, 0, 46, 69, 69, 70, 78, 78, 86, 86, 88, 94, 94, 94, 96, 98, 113, 113, 118, 118, 125, 128, 135, 142, 142, 145, 155, 156, 175, 183, 186, 197, 197, 202, 204, 204, 207, 207, 210, 227, 234, 234, 234, 237, 238, 245, 248, 248, 249, 249, 252, 257, 261, 261, 266, 267, 291, 293, 293, 293, 297, 301, 304, 358, 359, 361, 367, 367, 367, 392, 392], "ζ = 1/4*": [26, 27, 40, 51, 67, 69, 70, 73, 75, 83, 86, 88, 90, 92, 93, 96, 100, 112, 115, 118, 118, 123, 127, 135, 142, 143, 147, 153, 157, 174, 183, 184, 196, 198, 200, 202, 205, 207, 208, 211, 226, 229, 233, 234, 237, 240, 241, 245, 248, 250, 252, 253, 257, 258, 262, 266, 269, 290, 292, 294, 297, 298, 302, 303, 358, 359, 361, 366, 367, 369, 392, 392], "ζ = 1/2": [40, 43, 49, 51, 68, 70, 71, 74, 77, 77, 84, 87, 89, 91, 93, 97, 102, 103, 116, 118, 120, 122, 126, 138, 142, 142, 144, 154, 164, 164, 185, 186, 193, 198, 199, 204, 206, 207, 210, 211, 226, 226, 233, 234, 236, 241, 241, 242, 249, 250, 251, 253, 255, 260, 262, 266, 269, 289, 293, 295, 299, 300, 302, 303, 358, 359, 360, 366, 367, 371, 392, 392]}, "(ζ, ζ, 0)": {"ζ = 0": [0, 0, 0, 46, 69, 69, 70, 78, 78, 86, 86, 88, 94, 94, 94, 96, 98, 113, 113, 118, 118, 125, 128, 135, 142, 142, 145, 155, 156, 175, 183, 186, 197, 197, 202, 204, 204, 207, 207, 210, 227, 234, 234, 234, 237, 238, 245, 248, 248, 249, 249, 252, 257, 261, 261, 266, 267, 291, 293, 293, 293, 297, 301, 304, 358, 359, 361, 367, 367, 367, 392, 392], "ζ = 1/3*": [43, 52, 52, 53, 62, 62, 73, 73, 78, 81, 81, 83, 92, 93, 93, 101, 106, 106, 107, 116, 119, 119, 133, 136, 136, 143, 143, 160, 160, 162, 186, 186, 194, 200, 200, 200, 206, 206, 212, 212, 223, 231, 231, 233, 236, 239, 239, 243, 247, 247, 250, 258, 259, 259, 264, 265, 265, 289, 294, 298, 298, 300, 300, 303, 359, 359, 359, 368, 368, 369, 392, 392], "ζ = 1/2": [40, 43, 49, 51, 68, 70, 71, 74, 77, 77, 84, 87, 89, 91, 93, 97, 102, 103, 116, 118, 120, 122, 126, 138, 142, 142, 144, 154, 164, 164, 185, 186, 193, 198, 199, 204, 206, 207, 210, 211, 226, 226, 233, 234, 236, 241, 241, 242, 249, 250, 251, 253, 255, 260, 262, 266, 269, 289, 293, 295, 299, 300, 302, 303, 358, 359, 360, 366, 367, 371, 392, 392]}, "(0, 0, ζ)": {"ζ = 0": [0, 0, 0, 46, 69, 69, 70, 78, 78, 86, 86, 88, 94, 94, 94, 94, 99, 113, 113, 118, 118, 125, 128, 128, 142, 142, 146, 155, 161, 175, 184, 186, 197, 197, 204, 204, 207, 207, 210, 210, 222, 234, 234, 234, 234, 238, 248, 248, 248, 249, 249, 257, 261, 261, 266, 266, 267, 267, 293, 293, 297, 297, 301, 303, 359, 359, 359, 361, 367, 367, 392, 402], "ζ = 1/4*": [34, 34, 51, 61, 63, 66, 68, 70, 72, 78, 79, 85, 95, 96, 97, 97, 109, 115, 117, 120, 120, 121, 127, 128, 132, 139, 139, 153, 165, 173, 181, 186, 196, 198, 199, 202, 210, 212, 213, 221, 224, 226, 229, 231, 233, 240, 241, 242, 242, 254, 256, 257, 259, 259, 260, 268, 269, 270, 288, 293, 300, 300, 301, 304, 359, 361, 362, 363, 365, 366, 392, 399], "ζ = 1/2": [55, 55, 58, 58, 61, 61, 67, 67, 68, 68, 92, 92, 98, 98, 98, 98, 110, 110, 119, 119, 120, 120, 132, 132, 134, 134, 134, 134, 173, 173, 182, 182, 199, 199, 199, 199, 213, 213, 218, 218, 222, 222, 230, 230, 231, 231, 246, 246, 246, 246, 250, 250, 259, 259, 264, 264, 274, 274, 289, 289, 297, 297, 306, 306, 361, 361, 364, 364, 364, 364, 395, 395]}}, "density_of_states": {"bin_width_cm-1": 25, "percent_of_modes": [0, 2, 9, 10, 9, 7, 4, 6, 10, 12, 10, 6, 3, 0, 8, 3, 0]}, "mean_frequency_cm-1": 198, "mean_frequency_by_element_cm-1": {"Dy": 100, "Ni": 153, "Ga": 192, "S": 247}, "debye_temperature_of_the_mean_frequency_K": 380, "widest_gap_cm-1": 50, "branch_groups": [{"branches": 30, "range_cm-1": [0, 175], "kinetic_energy_percent": {"Dy": 55, "S": 17, "Ni": 15, "Ga": 13}}, {"branches": 34, "range_cm-1": [181, 308], "kinetic_energy_percent": {"S": 89}}, {"branches": 6, "range_cm-1": [358, 371], "kinetic_energy_percent": {"S": 83, "Ga": 16}}, {"branches": 2, "range_cm-1": [392, 402], "kinetic_energy_percent": {"S": 76, "Ga": 24}}], "zero_point_energy_meV_per_atom": 36.8, "vibrational_free_energy_meV_per_atom": {"50 K": 36, "100 K": 33, "200 K": 16, "298 K": -11, "600 K": -137, "1000 K": -362}, "vibrational_entropy_J_per_K_mol_atoms": {"50 K": 3.2, "100 K": 10.0, "200 K": 22.1, "298 K": 30.9, "600 K": 47.5, "1000 K": 60.0}, "isochoric_heat_capacity_J_per_K_mol_atoms": {"50 K": 6.2, "100 K": 13.8, "200 K": 20.7, "298 K": 22.8, "600 K": 24.4, "1000 K": 24.7}, "isochoric_specific_heat_at_298_K_J_per_g_K": 0.326, "mean_on_site_force_constant_N_per_m": {"Dy": 121, "Ni": 89, "Ga": 203, "S": 126}, "rms_displacement_along_one_axis_at_298_K_Å": {"Dy": 0.089, "Ni": 0.09, "Ga": 0.087, "S": 0.088}, "rms_displacement_along_one_axis_at_0_K_Å": {"Dy": 0.036, "Ni": 0.046, "Ga": 0.042, "S": 0.05}, "rms_displacement_by_axis_at_298_K_Å": {"Dy": {"c": 0.089, "perpendicular to c": 0.09}, "Ni": {"c": 0.092, "perpendicular to c": 0.09}, "Ga": {"c": 0.076, "perpendicular to c": 0.092}, "S": {"c": 0.087, "perpendicular to c": 0.088}}}, "ground_state": {"method": "r²SCAN", "program": "our DFT code", "energy_above_hull_meV_per_atom": 1, "magnetic_order_without_4f_moments": "antiferromagnetic"}, "notes_on_the_results": {"notes": ["The zone's boundary is listed only where a wave doubles the cell. The softest mode there has 75% of its kinetic energy on Dy and 18% on S, and moves the atoms mostly perpendicular to c. Dy moves furthest.", "The forces are those of its calculated antiferromagnetic order at 0 K.", "The remaining notes are on the crystal's structure and ground state.", "Without a U, the gap in r²SCAN of a compound with moments on an open d shell can be several times too narrow."]}, "run_times": {"this_property": ["Our DFT code, r²SCAN single point, 109 runs (spin-polarised): from 37 s (24 atoms, 72 k-points) to 3.0 min (48 atoms, 36 k-points) on 16 vCPUs, summing to 3.5 h.", "Our DFT code, PBEsol+U single point (24 atoms, 36 k-points, spin-polarised): 98 s on 4 vCPUs (AMD EPYC).", "Our DFT code, PBEsol+U single point (24 atoms, 96 k-points, spin-polarised): 28 s on 16 vCPUs (AMD EPYC).", "Our DFT code, PBEsol+U relaxation (24 atoms, 36 k-points, spin-polarised, 7 steps): 2.6 min on 16 vCPUs (AMD EPYC).", "Our DFT code, PBEsol+U single point with band energies, 3 runs (24 atoms, 96 k-points, spin-polarised): from 55 s (bands at 9 k-points) to 84 s (bands at 59 k-points) on 16 vCPUs (AMD EPYC), summing to 3.7 min.", "Our DFT code, PBEsol+U DFPT permittivity and Born charges with their ground state (24 atoms, 45 k-points, 288-point k-mesh for the field's response in a reduced basis, spin-polarised): 9.8 min on 32 vCPUs (Intel Xeon).", "phonopy, phonon spectrum and thermal properties from given force constants (24 atoms): 5 s on 4 vCPUs (AMD EPYC).", "phonopy, phonon density of states from given force constants (24 atoms): 3 s on 4 vCPUs (AMD EPYC).", "phonopy, phonon dispersion from given force constants (24 atoms): 2 s on 4 vCPUs (AMD EPYC).", "Together these used 64 vCPU-hours."]}}